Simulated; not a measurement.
{"formula": "DyNbO4", "space_group": "C2/c", "property": "electronic permittivity and Born charges", "method": {"name": "HSE06 perturbation theory, with the ions held, on the structure from r²SCAN", "program": "our DFT code", "known_error": "In our tests of HSE06 on 19 crystals without moments, the electronic permittivity was typically 2% from the measured one, and at worst 35% too low, but no tested crystal had 4f in the core."}, "notes": ["The indices and the reflectance, at normal incidence, hold well below the gap and above the vibrations, and the polarisability is by Clausius and Mossotti's relation. A single permittivity is a mean over directions, and the single index and the reflectance follow from the mean electronic permittivity. The principal indices are listed lowest first, and the birefringence is their spread.", "Tensors have x along a and y in the plane of a and b, and a Born tensor is that of the atom at its site's listed position, with a row for each direction of the field. An element's sites are numbered in the structure's order.", "The structure's stability wasn't tested in HSE06.", "The remaining notes are on the crystal's structure and ground state.", "Dy is calculated as trivalent, with its 4f electrons held in the core, so their moment and levels are left out. Its PAW file is pslibrary's, regenerated with an added f projector that was set by agreement with VASP.", "The gap in r²SCAN is usually too narrow, but the 4f levels that are left out, above all Pr's and Tb's, can really lie inside a wide gap, and make the real one narrower still."], "structure": {"cell": {"a": 7.08, "b": 10.964, "c": 5.09, "beta": 131.88}, "sites": [["Dy", "4e", 0, 0.1283, 0.25], ["Nb", "4e", 0, 0.6084, 0.25], ["O", "8f", 0.1606, 0.2893, 0.6616], ["O", "8f", 0.2475, 0.4676, 0.2017]], "relaxed_in": "r²SCAN", "starting_structure": "a calculated one from the Materials Project"}, "values": {"electronic_permittivity": 4.27, "refractive_index": 2.07, "principal_refractive_indices": [2.027, 2.042, 2.13], "birefringence": 0.103, "reflectance_below_the_gap": 0.121, "electronic_polarisability_Å3_per_formula_unit": 9.16, "electronic_permittivity_tensor": [[4.39, 0, -0.18], [0, 4.11, 0], [-0.18, 0, 4.32]], "born_charges_e": [{"site": "Dy", "mean": 4.26, "tensor": [[4.49, 0, -0.09], [0, 3.93, 0], [0.37, 0, 4.37]]}, {"site": "Nb", "mean": 5.52, "tensor": [[5.71, 0, -0.52], [0, 5.31, 0], [-1.03, 0, 5.53]]}, {"site": "O1", "mean": -2.43, "tensor": [[-3.31, 0.99, 0.35], [0.96, -2.47, -0.51], [0.39, -0.41, -1.53]]}, {"site": "O2", "mean": -2.45, "tensor": [[-1.79, 0.09, -0.04], [-0.03, -2.15, -0.67], [-0.06, -0.69, -3.42]]}]}, "ground_state": {"method": "r²SCAN", "program": "our DFT code", "energy_above_hull_meV_per_atom": 0, "magnetic_order_without_4f_moments": "none"}, "notes_on_the_results": {"notes": ["The field's first k-mesh was too coarse, so HSE06's response is from a finer one."]}, "run_times": {"this_property": ["Our DFT code, HSE06 single point (12 atoms, 16 k-points): 28 s on 16 vCPUs (Intel Xeon).", "Our DFT code, HSE06 DFPT permittivity and Born charges with their ground state, 2 runs (12 atoms): 3.5 min (16 k-points) and 6.5 min (75 k-points) on 16 vCPUs (Intel Xeon).", "Together these used 2.8 vCPU-hours."]}}